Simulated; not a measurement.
{"series": "(MeCp)* + O* → cyclo[C(CH2)CHCHCHCH]* + OH* (MeCp is methylcyclopentadienyl, C6H7), on the clean faces of conductors", "what_changes": "the face", "about": "These values are gathered from the members' own records, and the series may have further members that aren't given here. A pair of members is compared in the methods that have both. The methods disagree on it if two put it in opposite orders, each by more than any stated margin, and it's otherwise too close to tell if one is within that margin. Signs are counted likewise. A percentage is null where the mean size is within the margin. Agreement between methods doesn't show that they're right.", "quantities": [{"quantity": "the reaction's energy, in eV", "methods_and_checks": ["Plane-wave PAW DFT. rev-vdW-DF2 made the structures and vibrations, from starts that learned potentials proposed, and r²SCAN+rVV10, optB88-vdW and RPBE are single points on those structures. optB88-vdW is close kin to rev-vdW-DF2, so their agreement shows little, and RPBE has no dispersion, so it binds large fragments too weakly. A star marks what is adsorbed. Each fragment is alone in its cell on a clean face, where a film that grows is crowded and rough. Energies are electronic, with no zero-point energy unless they say so. Against 9 binding energies of H, O and small molecules on Ru, Rh and Ir, derived from measurements, the mean absolute error was 0.33 eV (29% of the mean size) in rev-vdW-DF2, 0.49 (43%) in r²SCAN+rVV10, 0.33 (29%) in optB88-vdW and 0.29 (25%) in RPBE. In rev-vdW-DF2, all of them were too strong. RPBE's error is mostly that of NH₃ and two alkanes, which it binds too weakly or not at all. In rev-vdW-DF2, 7 differences between them of over 0.2 eV (0.61 on average) were 25% off, and 100% had the right sign. So rev-vdW-DF2 missed our pass mark (0.2 eV and 25%, with differences under 50% off and 85% right in sign). Trends between faces are barely tested. No measured case had a halogen, a precursor or a large ligand, or was on Mo or a compound."], "members": [{"member": "Ir(100)", "rev-vdW-DF2": -0.47, "r²SCAN+rVV10": -0.59, "optB88-vdW": -0.43, "RPBE": -0.37}, {"member": "Ir(111)", "rev-vdW-DF2": -0.23, "r²SCAN+rVV10": -0.33, "optB88-vdW": -0.18, "RPBE": -0.12}, {"member": "Ir(211)", "rev-vdW-DF2": -0.21, "r²SCAN+rVV10": -0.33, "optB88-vdW": -0.17, "RPBE": -0.01}, {"member": "Pt(111)", "rev-vdW-DF2": -0.3, "r²SCAN+rVV10": -0.32, "optB88-vdW": -0.28, "RPBE": -0.22}, {"member": "Rh(100)", "rev-vdW-DF2": -0.36, "r²SCAN+rVV10": -0.4, "optB88-vdW": -0.36, "RPBE": -0.36}, {"member": "Rh(111)", "rev-vdW-DF2": -0.13, "r²SCAN+rVV10": -0.23, "optB88-vdW": -0.09, "RPBE": 0.09}, {"member": "Rh(211)", "rev-vdW-DF2": -0.42, "r²SCAN+rVV10": -0.56, "optB88-vdW": -0.39, "RPBE": -0.14}, {"member": "Ru(0001)", "rev-vdW-DF2": 0.14, "r²SCAN+rVV10": 0.14, "optB88-vdW": 0.17, "RPBE": 0.25}], "agreement": {"margin": 0.05, "all methods but RPBE": {"on_each_member's_sign": {"agree": 8, "disagree": 0}, "on_each_pair's_order": {"agree": 23, "disagree": 0, "too_close_to_tell": 5}}, "all methods": {"on_each_member's_sign": {"agree": 6, "disagree": 1, "too_close_to_tell": 1}, "on_each_pair's_order": {"agree": 20, "disagree": 2, "too_close_to_tell": 6}}, "r²SCAN+rVV10 against rev-vdW-DF2": {"on_each_member's_sign": {"agree": 8, "disagree": 0}, "on_each_pair's_order": {"agree": 24, "disagree": 0, "too_close_to_tell": 4}, "mean_difference": -0.08, "mean_absolute_difference_as_percent_of_the_mean_size": 28.3, "mean_absolute_difference_in_changes_between_members_as_percent_of_their_mean_size": 27.6}, "optB88-vdW against rev-vdW-DF2": {"on_each_member's_sign": {"agree": 8, "disagree": 0}, "on_each_pair's_order": {"agree": 25, "disagree": 0, "too_close_to_tell": 3}, "mean_difference": 0.0312, "mean_absolute_difference_as_percent_of_the_mean_size": 11.1, "mean_absolute_difference_in_changes_between_members_as_percent_of_their_mean_size": 7.9}, "RPBE against rev-vdW-DF2": {"on_each_member's_sign": {"agree": 6, "disagree": 1, "too_close_to_tell": 1}, "on_each_pair's_order": {"agree": 22, "disagree": 2, "too_close_to_tell": 4}, "mean_difference": 0.137, "mean_absolute_difference_as_percent_of_the_mean_size": 48.7, "mean_absolute_difference_in_changes_between_members_as_percent_of_their_mean_size": 47.4}}}, {"quantity": "the barrier, as the rise from the reactants to the highest of them, the top and the products, in eV", "methods_and_checks": ["Plane-wave PAW DFT. rev-vdW-DF2 made the structures and vibrations, from starts that learned potentials proposed, and r²SCAN+rVV10, optB88-vdW and RPBE are single points on those structures. optB88-vdW is close kin to rev-vdW-DF2, so their agreement shows little, and RPBE has no dispersion, so it binds large fragments too weakly. A star marks what is adsorbed. Each fragment is alone in its cell on a clean face, where a film that grows is crowded and rough. Energies are electronic, with no zero-point energy unless they say so. Against 15 barriers of small molecules on Ru, Rh, Ir and NiAl, derived from measurements (three are those of functionals that match molecular beams, one of them RPBE), the mean absolute error was 0.41 eV (46% of the mean size) in rev-vdW-DF2, 0.50 (55%) in r²SCAN+rVV10, 0.35 (39%) in optB88-vdW and 0.16 (18%) in RPBE. On average rev-vdW-DF2 put the 7 from the gas 0.56 eV (77%) too low, the 5 splittings on the surface 0.29 eV (31%) too low and the 3 recombinations 0.28 eV (22%) too high. In rev-vdW-DF2, 29 differences between them of over 0.2 eV (0.87 on average) were 58% off, and 86% had the right sign. So rev-vdW-DF2 missed our pass mark (0.2 eV and 25%, with differences under 50% off and 85% right in sign). RPBE met it. Trends between faces are barely tested. No measured case had a halogen, a precursor or a large ligand, or was on Mo or a silicide."], "members": [{"member": "Ir(100)", "rev-vdW-DF2": 0.67, "r²SCAN+rVV10": 0.71, "optB88-vdW": 0.68, "RPBE": 0.72}, {"member": "Ir(111)", "rev-vdW-DF2": 1.1, "r²SCAN+rVV10": 1.15, "optB88-vdW": 1.11, "RPBE": 1.13}, {"member": "Ir(211)", "rev-vdW-DF2": 1.42, "r²SCAN+rVV10": 1.45, "optB88-vdW": 1.48, "RPBE": 1.72}, {"member": "Pt(111)", "rev-vdW-DF2": 0.87, "r²SCAN+rVV10": 0.95, "optB88-vdW": 0.87, "RPBE": 0.89}, {"member": "Rh(100)", "rev-vdW-DF2": 0.75, "r²SCAN+rVV10": 0.8, "optB88-vdW": 0.82, "RPBE": 0.84}, {"member": "Rh(111)", "rev-vdW-DF2": 1.1, "r²SCAN+rVV10": 1.16, "optB88-vdW": 1.11, "RPBE": 1.16}, {"member": "Rh(211)", "rev-vdW-DF2": 1.03, "r²SCAN+rVV10": 1.02, "optB88-vdW": 1.09, "RPBE": 1.32}, {"member": "Ru(0001)", "rev-vdW-DF2": 1.25, "r²SCAN+rVV10": 1.34, "optB88-vdW": 1.32, "RPBE": 1.36}], "agreement": {"margin": 0.05, "all methods but RPBE": {"on_each_member's_sign": {"agree": 8, "disagree": 0}, "on_each_pair's_order": {"agree": 24, "disagree": 0, "too_close_to_tell": 4}}, "all methods": {"on_each_member's_sign": {"agree": 8, "disagree": 0}, "on_each_pair's_order": {"agree": 23, "disagree": 2, "too_close_to_tell": 3}}, "r²SCAN+rVV10 against rev-vdW-DF2": {"on_each_member's_sign": {"agree": 8, "disagree": 0}, "on_each_pair's_order": {"agree": 27, "disagree": 0, "too_close_to_tell": 1}, "mean_difference": 0.0487, "mean_absolute_difference_as_percent_of_the_mean_size": 5.0, "mean_absolute_difference_in_changes_between_members_as_percent_of_their_mean_size": 11.9}, "optB88-vdW against rev-vdW-DF2": {"on_each_member's_sign": {"agree": 8, "disagree": 0}, "on_each_pair's_order": {"agree": 24, "disagree": 0, "too_close_to_tell": 4}, "mean_difference": 0.0363, "mean_absolute_difference_as_percent_of_the_mean_size": 3.5, "mean_absolute_difference_in_changes_between_members_as_percent_of_their_mean_size": 11.6}, "RPBE against rev-vdW-DF2": {"on_each_member's_sign": {"agree": 8, "disagree": 0}, "on_each_pair's_order": {"agree": 23, "disagree": 2, "too_close_to_tell": 3}, "mean_difference": 0.119, "mean_absolute_difference_as_percent_of_the_mean_size": 11.6, "mean_absolute_difference_in_changes_between_members_as_percent_of_their_mean_size": 40.8}}}]}